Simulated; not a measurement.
{"formula": "SrAs2O4", "space_group": "C2/m", "property": "large polarons", "method": {"name": "r²SCAN+rVV10, by Fröhlich's model and Feynman's solution of it, from the band masses, the Born charges and the vibrations at Γ, with the response to a field in r²SCAN", "program": "dft", "known_error": "In our tests on six simple semiconductors and halides, the electrons' coupling lay within 20% of the value that follows from measurements in five (listed by Devreese, arXiv:cond-mat/0004497) and was half of it in CuCl (whose measured phonon we took from memory), and holes, edges of d or f bands and compounds of Pb, Bi or Po weren't tested."}, "notes": ["The remaining notes are on the crystal's structure and ground state.", "The gap in r²SCAN+rVV10 is typically 20 to 30% too narrow, by our tests."], "caution": "Some of these results are doubtful; see the notes after them.", "structure": {"cell": {"a": 17.894, "b": 4.121, "c": 6.495, "beta": 94.86}, "sites": [["Sr", "4i", 0.2469, 0, 0.249], ["As", "4i", 0.093, 0, 0.7891], ["As", "4i", 0.4069, 0, 0.5669], ["O", "4i", 0.1007, 0, 0.5106], ["O", "4i", 0.1853, 0, 0.8927], ["O", "4i", 0.3139, 0, 0.6198], ["O", "4i", 0.3963, 0, 0.2854]], "relaxed_in": "r²SCAN+rVV10", "starting_structure": "a guess, made by putting other elements into another crystal's structure, and relaxing or resizing it with learned potentials"}, "values": {"electron_frohlich_coupling": null, "electron_polaron_binding_meV": null, "electron_polaron_mass_m_e": null, "hole_frohlich_coupling": null, "hole_polaron_binding_meV": null, "hole_polaron_mass_m_e": null, "mean_longitudinal_polar_phonon_meV": null}, "ground_state": {"method": "r²SCAN+rVV10", "program": "dft", "energy_above_hull_meV_per_atom": 65, "magnetic_order": "none"}, "notes_on_the_results": {"notes": ["A vibration at Γ is imaginary, at 297i cm⁻¹, so the crystal would distort. That vibration's kinetic energy is 78% O and 22% As. The model can't be solved with that vibration. ε∞, which doesn't depend on the vibrations, is 3.52.", "The remaining notes are on the crystal's structure and ground state.", "Another structure of this formula, one built by analogy with a form of SrBi₂O₄, in space group C2, lies 52 meV per atom below the crystal."]}, "run_times": {"this_property": ["r²SCAN+rVV10 finite-difference Γ-point phonons with their ground state (14 atoms, 36 k-points): 2.1 min on 16 vCPUs (Intel Xeon).", "r²SCAN DFPT permittivity and Born charges with their ground state (14 atoms, 36 k-points, 135-point k-mesh for the density and further k-points of its own for the field's response): 32 s on 16 vCPUs (AMD EPYC).", "r²SCAN+rVV10 single point with band energies, 2 runs (14 atoms, 36 k-points): 14 s (bands at 197 k-points) and 20 s (bands at 105 k-points) on 16 vCPUs (Intel Xeon).", "r²SCAN+rVV10 single point with band energies, 6 runs (14 atoms, 36 k-points): from 10 s (bands at 1 k-point) to 20 s (bands at 28 k-points) on 4 vCPUs (Intel Xeon), summing to 90 s.", "Together these used 57 vCPU-minutes."]}}